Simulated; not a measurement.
{"formula": "TbS2", "space_group": "P2_1/c", "property": "lattice thermal conductivity", "of": {"temperature_K": 600}, "method": {"name": "the phonons' Boltzmann equation with three-phonon, four-phonon and isotope scattering, and wave-like tunnelling between branches, on forces from r²SCAN", "program": "Our DFT code, phono3py 4.13 and FourPhonon 1.3, with our own scripts for the force constants", "known_error": "In our test of r²SCAN near 300 K on 7 crystals with such strongly damped phonons, it was typically a factor of 1.4 from the measured value, and mostly too low."}, "notes": ["The conductivity is a mean over directions, for the perfect lattice as it is at 0 K, whether or not that survives to this temperature.", "The force constants were fitted to the forces in 118 randomly displaced supercells, with Born charges found by perturbation theory in our DFT code with r²SCAN.", "The strongest bonds set the cubic forces' share, which says little of a loosely held atom.", "The carriers' medians are weighted by the heat that each mode carries, and that of the free path needn't be the product of the other two. These medians follow whichever modes still carry the heat, so more scattering can raise them.", "Branches are counted from the lowest at each wavevector.", "The phonons' mesh has 735 wavevectors, and a listed mode's share of the heat is that of all its equivalent wavevectors together. The modes nearest Γ also stand for the longer waves that the mesh misses, so their shares, and those of the lowest frequencies, depend on the mesh.", "Tunnelling between branches is in the conductivity, and is left out of the shares of the heat and of the medians.", "The 4f levels of Tb, which scatter phonons and hold heat in a real crystal, are left out.", "An element's sites are numbered in the order in which the structure lists them.", "Wavevectors q are in the reciprocal axes of the conventional cell.", "Our tests of these vibrations against measurement had no crystal with a partly filled 4f shell in the core.", "The remaining notes are on the crystal's structure and ground state.", "Tb is calculated as trivalent, with its 4f electrons held in the core, so their moment and levels are left out. Its PAW file is pslibrary's, regenerated with an added f projector that was set by agreement with VASP."], "caution": "Some of these results are doubtful; see the notes after them.", "structure": {"cell": {"a": 7.911, "b": 3.918, "c": 7.863, "beta": 90.13}, "sites": [["Tb", "4e", 0.2249, 0.2116, 0.3709], ["S", "4e", 0.1315, 0.7385, 0.1256], ["S", "4e", 0.4967, 0.6604, 0.3897]], "relaxed_in": "r²SCAN", "starting_structure": "a calculated one from the Materials Project"}, "values": {"conductivity_W_per_m_K": 1.5, "conductivity_by_axis_W_per_m_K": {"a": 1.4, "b": 1.6, "c": 1.5}, "principal_conductivities_W_per_m_K": [1.4, 1.5, 1.6], "isotopically_pure_conductivity_W_per_m_K": 1.5, "conductivity_in_100_nm_grains_W_per_m_K": 1.2, "conductivity_by_axis_within_one_100_nm_grain_W_per_m_K": {"a": 1.1, "b": 1.3, "c": 1.3}, "frequency_below_which_heat_is_carried_in_100_nm_grains_cm-1": {"50%": 61, "90%": 155}, "percent_of_heat_by_the_lowest_three_branches_in_100_nm_grains": 58, "lattice_thermal_diffusivity_mm2_per_s": 0.75, "isochoric_heat_capacity_MJ_per_m3_K": 1.99, "heat_carriers": {"median_free_path_nm": 9.4, "median_speed_km_per_s": 2.4, "median_lifetime_ps": 3.8, "percent_of_heat_capacity_that_carries_half_the_heat": 0.99}, "frequency_below_which_heat_is_carried_cm-1": {"50%": 51, "90%": 136}, "percent_of_heat_by_frequency_cm-1": {"0 to 25": 13, "25 to 50": 37, "50 to 75": 18, "75 to 100": 11, "100 to 125": 9, "125 to 150": 5, "150 to 175": 1, "175 to 200": 1, "200 to 225": 1, "225 to 250": 1, "over 250": 4}, "percent_of_heat_by_branch": {"1": 21, "2": 20, "3": 24, "4": 3, "5": 2, "6": 1, "7 to 36": 28}, "modes_that_carry_the_most_heat": [{"branch": 3, "at": "q = (1/7, 0, 0)", "equivalent_wavevectors": 2, "frequency_cm-1": 32, "speed_km_per_s": 5.2, "lifetime_ps": 26, "percent_of_heat": 4.9}, {"branch": 3, "at": "q = (0, 1/15, 0)", "equivalent_wavevectors": 2, "frequency_cm-1": 27, "speed_km_per_s": 4.7, "lifetime_ps": 20, "percent_of_heat": 2.9}, {"branch": 3, "at": "q = (0, 0, 1/7)", "equivalent_wavevectors": 2, "frequency_cm-1": 29, "speed_km_per_s": 4.7, "lifetime_ps": 16, "percent_of_heat": 2.4}, {"branch": 3, "at": "q = (1/7, 1/15, 0)", "equivalent_wavevectors": 4, "frequency_cm-1": 41, "speed_km_per_s": 4.8, "lifetime_ps": 9.2, "percent_of_heat": 2.4}, {"branch": 2, "at": "q = (0, 1/15, 1/7)", "equivalent_wavevectors": 4, "frequency_cm-1": 22, "speed_km_per_s": 2.6, "lifetime_ps": 28, "percent_of_heat": 2.3}, {"branch": 3, "at": "q = (1/7, 0, 1/7)", "equivalent_wavevectors": 2, "frequency_cm-1": 42, "speed_km_per_s": 4.8, "lifetime_ps": 11, "percent_of_heat": 1.4}, {"branch": 1, "at": "q = (0, 0, 1/7)", "equivalent_wavevectors": 2, "frequency_cm-1": 15, "speed_km_per_s": 2.5, "lifetime_ps": 31, "percent_of_heat": 1.4}, {"branch": 1, "at": "q = (1/7, 1/15, 0)", "equivalent_wavevectors": 4, "frequency_cm-1": 22, "speed_km_per_s": 2.8, "lifetime_ps": 16, "percent_of_heat": 1.4}], "heat_capacity_weighted_anharmonic_linewidth_percent_of_frequency": 4.4, "cubic_forces_at_classical_thermal_displacements_percent_of_harmonic": 22, "four_phonon_percent_of_heat_carrying_phonons_scattering": 10, "tunnelling_percent_of_conductivity": 15}, "ground_state": {"method": "r²SCAN", "program": "our DFT code", "energy_above_hull_meV_per_atom": 0, "magnetic_order_without_4f_moments": "none"}, "notes_on_the_results": {"notes": ["The direction of the lowest principal value lies 27° from a.", "The conductivity would be 10% higher without four-phonon scattering, and unchanged in the relaxation-time approximation.", "Our own correction for the longest sound waves, which phono3py's mesh samples poorly, gives 11% of the conductivity.", "The grains' walls are taken to scatter every phonon. The conductivity in grains includes 0.22 W/(m K) of tunnelling, which was calculated again with the walls' scattering added to the modes' widths. The values by axis within one grain include tunnelling.", "Tunnelling isn't calculated again for the mean values without four-phonon scattering and with one isotope of each element, but is held at 0.22 W/(m K).", "By the fitted force constants, the lowest optical mode at Γ is 67 cm⁻¹, moving the atoms mostly along c, with 96% of its kinetic energy on Tb; and the lowest mode of the waves that double the cell, at q = (1/2, 0, 0), is 45 cm⁻¹, moving the atoms mostly along c, with 85% of its kinetic energy on Tb and 15% on S (15% on S1). A mode can be low because its atoms are heavy, so these shares needn't show which atom is held most loosely.", "At 600 K its phonons are strongly damped. Heat then also shifts their frequencies, which is left out, and can change the value by a third or more.", "A separate calculation of its harmonic spectrum, by frozen waves, found no imaginary mode at its own wavevectors.", "The remaining notes are on the crystal's structure and ground state.", "At its size, the gap in r²SCAN is typically 20 to 40% too narrow, by our tests, and can be under half the real one."]}, "run_times": {"this_property": ["Drawing of randomly displaced supercells: 1 s on 4 vCPUs (Intel Xeon).", "Our DFT code, r²SCAN single point, 28 runs: from 15 s (36 atoms, 2×2×2 k-mesh) to 38 s (36 atoms, 10 k-points) on 4 vCPUs (AMD EPYC), summing to 10 min.", "Our DFT code, r²SCAN single point, 94 runs: from 9 s (60 atoms, 4 k-points) to 24 s (60 atoms, 2×2×2 k-mesh) on 16 vCPUs, summing to 22 min.", "Our DFT code, r²SCAN DFPT permittivity and Born charges with their ground state (12 atoms, 90 k-points, 360-point k-mesh for the field's response in a reduced basis, 1,440-point k-mesh for the sum of the electric susceptibility): 3.4 min on 16 vCPUs (AMD EPYC).", "phono3py and FourPhonon, phonon Boltzmann transport with three-phonon scattering and randomly sampled four-phonon processes, after a fit of force constants to given forces (12 atoms, 735 three-phonon q-points): 5.0 min on 16 vCPUs (AMD EPYC).", "Together these used 8.7 vCPU-hours."]}}